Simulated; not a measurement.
{"formula": "La2ZnPtO6", "space_group": "P2_1/c", "property": "point defect", "of": {"defect": "Pt vacancy"}, "method": {"name": "r²SCAN supercell at one k-point, searched from several starting structures in PBEsol, corrected for its size, and set against HSE06's band edges", "program": "VASP 6.6.1, with our DFT code for the band edges and the permittivity, and pydefect 0.10.1 for the correction", "known_error": "This sort of defect wasn't checked systematically, but donors' levels deeper than 0.1 eV were 0.4 eV from measured ones on average, and anion vacancies' 0.6 eV, and localised holes were up to 0.8 eV too deep; formation energies were 0.5 eV off for Schottky and Frenkel pairs, nearly all in halides, and a like calculation of neutral oxygen vacancies was 0.8 eV off."}, "notes": ["Charges from +2 to −4 were calculated, in a supercell of 80 atoms whose images lie 11.2 Å apart. There, at one mean-value k-point, away from Γ, VASP relaxed 42 defect structures with PBEsol, and then, with r²SCAN, the best at each charge that the defect held. A relaxation stops, often at its first step in the second functional, once it is predicted to gain under 4 meV more in the first or 8 meV in the second, and that gain is counted. One that runs out of steps may have up to 50 meV left. The size correction (after Kumagai and Oba) uses a static permittivity of 20 to 21 by axis.", "At a charge of −2 or above, the vacancy's holes can bond the anions around it in many ways. So further starting structures brought those anions together, or moved one towards the empty site. The most promising new structures, if any, were also relaxed in r²SCAN, and count where it finds them clearly lower. A still lower one isn't ruled out.", "The remaining notes are on the crystal's structure and ground state.", "The gap of an oxide of Zn, Cd, In or tetravalent Sn in r²SCAN is often half the real one."], "caution": "Some of these results are doubtful; see the notes after them.", "values": {"host_band_gap_eV": 3.35, "stable_charges": [2, 0, -3, -4], "further_charges_may_be_stable": true, "transition_levels": [{"charges": "+2/0", "above_valence_band_eV": 0.31, "below_conduction_band_eV": 3.04}, {"charges": "0/-3", "above_valence_band_eV": 0.8, "below_conduction_band_eV": 2.55}, {"charges": "-3/-4", "above_valence_band_eV": 0.88, "below_conduction_band_eV": 2.46, "kind": "hole localised at the defect"}], "formation_energy_with_fermi_level_at_valence_band_top_eV": {"+2": 4.86, "+1": 5.21, "0": 5.48, "-2": 7.15, "-3": 7.87, "-4": 8.75}, "formation_energy_with_fermi_level_in_mid_gap_eV": 2.06, "growth_for_these_energies": {"favours_the_defect": "most", "chemical_potentials_from_elements_at_0_K_eV": {"Pt": -0.7}, "in_equilibrium_with": ["O₂ gas at 1000 K and 1 bar", "solid ZnO from the Materials Project", "solid La₂O₃ from the Materials Project"]}, "opposite_growth": {"chemical_potentials_from_elements_at_0_K_eV": {"Pt": -0.1}, "in_equilibrium_with": ["solid ZnO from the Materials Project", "solid La₂Pt₂O₅ (structure by analogy)"], "adds_to_formation_energy_eV": 0.6}, "unpaired_electrons": {"+2": 0, "0": 0, "-3": 1, "-4": 0}}, "structure": {"cell": {"a": 5.591, "b": 5.7, "c": 9.703, "beta": 125.19}, "sites": [["La", "4e", 0.2607, 0.0494, 0.7495], ["Zn", "2a", 0, 0, 0], ["Pt", "2d", 0.5, 0, 0.5], ["O", "4e", 0.1648, 0.0213, 0.2525], ["O", "4e", 0.2553, 0.7037, 0.0464], ["O", "4e", 0.3462, 0.2106, 0.0475]], "relaxed_in": "r²SCAN", "starting_structure": "a calculated one from the Open Quantum Materials Database"}, "ground_state": {"method": "r²SCAN", "program": "our DFT code", "energy_above_hull_meV_per_atom": 0, "magnetic_order": "none"}, "notes_on_the_results": {"notes": ["Aligned by the mean electrostatic potential, HSE06's valence-band top lies 0.87 eV below r²SCAN's, and its conduction-band bottom 0.42 eV above r²SCAN's, whose gap is 2.06 eV with the supercell's settings. These values leave out spin–orbit coupling, which narrows the ground state's gap by 0.10 eV. Unless it is said below, a deep level stays put while those edges move, so its depth changes by that edge's shift.", "The level (+2/0) takes more than one electron at once, but there the charge +1 lies 0.03 eV higher, so near that a negative U isn't shown. The level (0/−3) is where those two charges cross, but the charge −1 may be stable between them, since its hole might trap itself in so polar a crystal, and no distortion that would trap it was calculated. The charge of 0 may not be stable at all, since the state at a charge of −1 may lie lower. At the level (−3/−4) the hole is localised on a single Pt (one with 6 O neighbours). Its energy is taken from the orbital that it empties, in the distorted cell with that orbital filled, since r²SCAN would spread it out, and moves with the valence-band top from r²SCAN to HSE06. In our tests holes that spread this far over their neighbours came out 0.2 to 0.3 eV too deep in a cell of the usual size.", "At a charge of −4, its 6 nearest O (at first 2.03 Å away) move about 0.15 Å outwards. At a charge of 0, one O atom nearby moves 1.6 Å, and then has 2 O at 1.47 to 1.50 Å. At a charge of +2, one O atom nearby moves 1.4 Å, and then has 2 O at 1.47 Å, while one other O atom moves 1.0 Å, and 5 atoms have between them formed 3 O–O bonds of 1.47 to 1.50 Å. At a charge of −3 the defect has the localised hole. 44% of its orbital is on one Pt, with 36% in all on four O nearby. The Pt's 6 bonds to O, of 2.03 Å, shorten by between 0.00 and 0.06 Å.", "At a charge of −2 it or the atoms near it can rearrange, but the best such structure that was found misses being stable by 0.08 eV where it comes nearest: its 6 nearest O (at first 2.03 Å away) move by up to 0.3 Å outwards and 0.4 Å inwards, and two O have formed a bond of 1.52 Å.", "The following capture's numbers are only for information, and aren't settled, since the carrier is loosely trapped, and in GaN such a one's emission came out 0.8 eV too low. At a charge of −3 the defect can capture an electron from the conduction-band bottom, which frees 2.46 eV. The atoms then move, by 2.1 amu^½ Å in mass-weighted distance, and give 0.50 eV to phonons, so the emission peaks at 1.97 eV. Of that relaxation, 0.19 eV is the correction for the cell's size, mostly for the ions' polarisation beyond it. The motion and its forces are only those within the cell. By the forces that set off that motion, the phonons' mean energy is 64 meV, and so the Huang–Rhys factor is 7.7. That makes the band 0.42 eV wide at half its height in the cold, and 0.46 eV at 300 K. The two states' parabolas cross 2.0 eV up, which is the classical barrier to capture without light. Any error in HSE06's gap passes into these energies.", "These further numbers aren't settled. By r²SCAN's own states, at +2, +1, 0, −2, −3 and −4, without the trapped one, (0/−4) lies 0.82 eV above the valence-band top. With a calculated band mass of 2.1 free-electron masses, a hydrogen-like model would bind the hole at a charge of −1 by roughly 0.26 eV, though it doesn't hold for so tight an orbit.", "With the Fermi level at the conduction-band bottom, Zn on Pt's site and a distant vacancy of Zn together cost 1.6 eV less, so there this vacancy may turn into such a pair. By this method a hole also traps itself in the perfect crystal, by perhaps 0.25 eV, so no more than the rest of its depth binds it to the defect.", "O₂ is taken as no richer than at 1000 K and 1 bar, and all else is at 0 K. With the Fermi level less than 1.16 eV below the conduction-band bottom its energy is below zero, so it would form until it had pushed the Fermi level back.", "The size correction reaches 2.4 eV, so the energy at a charge of −4 is less sure. The level (+2/0) lies inside r²SCAN's own valence band, and would leave the gap if it moved with that edge to HSE06's. By this method, the last hole at a charge of +2 is bound hardly more deeply, if at all, than one that traps itself in the perfect crystal, which gains perhaps 0.25 eV with its self-interaction avoided. So it may belong or pass to the host, and that charge may not be stable. Only the nearest neighbours are listed, so longer bonds may be left out. In such a compound of Pt, HSE06's gap may be too wide as well as too narrow, and the levels' depths err with it. The edges' error also passes into the formation energies of charged states, and of those with a shallow or localised carrier."]}, "run_times": {"this_property": ["Our DFT code, r²SCAN single point (20 atoms, 36 k-points): 14 s on 4 vCPUs (AMD EPYC).", "Our DFT code, HSE06 single point (20 atoms, 32 k-points): 90 s on 16 vCPUs (AMD EPYC).", "Our DFT code, r²SCAN single point with band energies (20 atoms, 72 k-points, bands at 4 k-points): 20 s on 4 vCPUs (AMD EPYC).", "Our DFT code, r²SCAN DFPT Γ-point phonons, permittivity and Born charges with their ground state (20 atoms, 75 k-points, further k-points of its own for the field's response): 84 s on 16 vCPUs (AMD EPYC).", "pydefect, finite-size charge corrections, 40 runs: 2 to 4 s each on 4 vCPUs, summing to 1.7 min.", "Its runs, timed or not, include those on the perfect crystal, and any on an element, but not those behind its hull of competing phases."]}}